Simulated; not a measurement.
{"material": "Pb on GaAs(110)", "family": "semiconductors under one contact", "design": {"semiconductor": "GaAs", "face": "(110)", "contact": "Pb"}, "name": "Pb on GaAs(110)", "semiconductor": "GaAs", "semiconductor_face": "(110)", "contact": "Pb", "contact_structure": "fcc", "contact_space_group": "Fm-3m", "spin": "none, so any magnetic order is left out", "terminating_element": null, "segregated_element": null, "method": "Periodic cells of alternating semiconductor and contact, each with two interfaces and its own orientation of the contact, which takes the strain. The learned potential PET-MAD chose each cell's endings and arrangement. Our DFT code then relaxed all but the semiconductor's middle in r²SCAN (PAW, 480 eV). A barrier joins r²SCAN's Fermi level to the bulk's HSE06 band edges through the electrostatic potential in that middle, with spin–orbit coupling in the valence edge. It and the interface energy are means of the cell's two interfaces. The interface energy is against the bulk semiconductor and the strained contact, whose strain energy is the learned potential's, at the chemical potentials given, which are in the middle of any range that is left free, and against the pure element for any added atoms. That with no reservoir has each cell at the potentials that favour it least, of those that the two crystals allow. A relaxation has settled once its forces are under 0.12 eV/Å and the next step promises under 0.03 eV, or once they are under 0.35 eV/Å and two steps have gained under 0.03 eV.", "check_against_measurements": {"summary": "The calculated electron barriers were compared with 84 published values, for cleanly laid metals and a few silicides on 16 semiconductors, and their difference between two semiconductors under one contact was 0.42 eV off (root mean square), or 0.38 eV without two partly finished cases. Diamond, SiC, GaN and ZnO were then set aside, as their barriers had been 0.6 to 1.2 eV off in separate checks of changing the contact, and on the other eleven it was 0.30 eV off, against 0.58 eV for predicting none, with barriers that were 0.16 eV too low on average, and nearly 0.4 eV on ZnS, ZnTe and CdTe. The difference between two contacts on one III–V crystal was worse than predicting none, and so was that between two nitrides or other such compounds on Si or Ge. On Ge, counting a later comparison, six of the seven contacts that were calculated under 0.35 eV measure 0.49 to 0.60. The ordered alloys, InAs, GaSb, AlSb, AlP, BP, BAs, BeTe, CdSe, the polar faces of CdS, compound contacts on any of these but Si and Ge, hole barriers, interface energies and the effect of changing the face are unchecked.", "properties": {"electron barrier": {"bar": "missed, with an error in a change of 0.42 eV, against a bar of 0.40 and 1.50 for predicting no change, once two partly finished cases are counted", "least_change_taken_as_resolved": "0.45 eV"}}, "failed": {"a barrier's change between two contacts on one III–V crystal": "an error in a change of 0.22 eV, against a bar of 0.40 and 0.17 for predicting no change", "a barrier's change between two nitrides or other such compounds on Si or Ge": "an error in a change of 0.36 eV, against a bar of 0.40 and 0.26 for predicting no change"}}, "notes": ["with one cell, the barrier is that of the arrangement found, and another search could give a different one", "arsenic's chemical potential is against its layers as r²SCAN relaxed them, which lie much further apart than in grey arsenic", "every interface is clean and at 0 K; the search lets the outer 3 to 4 Å of each crystal mix, which for a reactive metal can take up most or all of the contact, as that may be only 11 Å thick", "the search is short and can miss the lowest arrangement, and the barriers have no image lowering or band bending", "the k-mesh is shifted to leave out the zone's centre, so states at a band's very edge aren't sampled; a negative barrier means that the Fermi level lies in the band, and its size is rough", "VASP supplied the band edges' small steps from the k-mesh to the true extrema, and the spin–orbit shift"], "electron_barrier_eV": 0.82, "hole_barrier_eV": 0.4, "hse06_band_gap_eV": 1.23, "interface_energy_J_per_m2": 0.67, "interface_energy_with_no_reservoir_J_per_m2": 0.78, "values_are": "means over the cells", "cells_without_a_result": 0, "barrier_standard_error_eV": 0.14, "barrier_standard_error_is": "from the 0.14 eV by which such a contact's cells usually scatter", "chemical_potentials_against_the_elements_eV": {"Ga": -0.45, "As": -0.45, "Pb": 0.0}, "cells": [{"contact_face": "(110)", "contact_strains_percent": [-1.7, -1.7], "area_angstrom2": 68.2, "formula": "As45Ga43Pb31", "electron_barrier_eV": 0.82, "hole_barrier_eV": 0.4, "interface_energy_J_per_m2": 0.67, "k_mesh": [4, 4, 1], "largest_force_eV_per_angstrom": 0.08, "relaxation_settled": true, "thickest_mixed_layer_angstrom": 0.0, "contact_atoms": 31, "contact_atoms_over_3.6_angstrom_from_the_semiconductors": 22, "structure_from_the_learned_potential": {"lattice_angstrom": [[4.01, 5.671, 0.0], [-8.019, 5.671, 0.0], [1.372, -2.584, 44.697]], "species": ["Pb", "Pb", "Pb", "Pb", "Pb", "Pb", "Pb", "Pb", "As", "As", "As", "Ga", "Ga", "Ga", "As", "Ga", "Ga", "As", "As", "As", "As", "As", "Ga", "Ga", "Ga", "Ga", "Ga", "Ga", "As", "As", "As", "Ga", "As", "Ga", "As", "Ga", "As", "Ga", "As", "Ga", "As", "Ga", "As", "Ga", "As", "Ga", "As", "Ga", "As", "Ga", "As", "Ga", "As", "Ga", "As", "Ga", "As", "Ga", "As", "Ga", "As", "Ga", "As", "Ga", "As", "Ga", "As", "Ga", "As", "Ga", "As", "Ga", "As", "As", "As", "As", "Ga", "Ga", "Ga", "Ga", "Ga", "Ga", "As", "As", "As", "As", "As", "Ga", "Ga", "As", "Ga", "Ga", "Ga", "As", "As", "As", "Pb", "Pb", "Pb", "Pb", "Pb", "Pb", "Pb", "Pb", "Pb", "Pb", "Pb", "Pb", "Pb", "Pb", "Pb", "Pb", "Pb", "Pb", "Pb", "Pb", "Pb", "Pb", "Pb"], "cartesian_positions_angstrom": [[-1.416, 4.961, -18.149], [-3.081, 11.035, -18.198], [0.723, 7.64, -18.124], [-4.761, 7.685, -17.957], [-4.412, 4.484, -16.484], [0.102, 2.453, -16.322], [-3.55, 9.27, -15.602], [0.016, 5.503, -14.671], [2.192, 7.213, -14.282], [-2.108, 7.301, -14.186], [-6.065, 7.226, -14.109], [-4.05, 5.805, -14.016], [-3.96, 11.392, -13.745], [-1.954, 2.84, -12.133], [-3.996, 4.252, -12.097], [-1.986, 8.486, -12.027], [-6.07, 8.518, -12.014], [0.0, 4.321, -12.088], [-4.015, 9.875, -11.878], [2.005, 7.111, -10.074], [-1.997, 7.078, -10.024], [-6.013, 7.08, -10.019], [-4.003, 5.654, -10.057], [0.01, 5.677, -10.043], [-4.019, 11.362, -9.952], [-2.004, 2.835, -8.04], [-1.998, 8.505, -8.022], [-6.015, 8.501, -8.019], [-4.006, 4.255, -8.03], [0.004, 4.254, -8.03], [-4.011, 9.913, -7.988], [-4.01, 5.671, -6.015], [-2.005, 7.088, -6.015], [0.0, 0.0, -6.015], [-6.015, 7.088, -6.015], [0.0, 5.671, -6.015], [-2.005, 1.418, -6.015], [-2.005, 8.506, -4.01], [-4.01, 4.253, -4.01], [2.005, 2.835, -4.01], [-4.01, 9.924, -4.01], [-2.005, 2.835, -4.01], [0.0, 4.253, -4.01], [-4.01, 5.671, -2.005], [-2.005, 7.088, -2.005], [0.0, 0.0, -2.005], [-6.015, 7.088, -2.005], [0.0, 5.671, -2.005], [-2.005, 1.418, -2.005], [-2.005, 8.506, 0.0], [-4.01, 4.253, 0.0], [2.005, 2.835, 0.0], [-4.01, 9.924, 0.0], [-2.005, 2.835, 0.0], [0.0, 4.253, 0.0], [-4.01, 5.671, 2.005], [-2.005, 7.088, 2.005], [0.0, 0.0, 2.005], [-6.015, 7.088, 2.005], [0.0, 5.671, 2.005], [-2.005, 1.418, 2.005], [-2.005, 8.506, 4.01], [-4.01, 4.253, 4.01], [2.005, 2.835, 4.01], [-4.01, 9.924, 4.01], [-2.005, 2.835, 4.01], [0.0, 4.253, 4.01], [-4.01, 5.671, 6.015], [-2.005, 7.088, 6.015], [0.0, 0.0, 6.015], [-6.015, 7.088, 6.015], [0.0, 5.671, 6.015], [-2.005, 1.418, 6.015], [-0.002, 4.251, 8.005], [-4.01, 4.244, 8.018], [-4.012, 9.928, 8.027], [-6.015, 8.509, 8.015], [-2.002, 2.83, 8.026], [-2.012, 8.507, 8.021], [-0.005, 5.689, 9.991], [-4.019, 5.664, 10.022], [-4.007, 11.332, 10.054], [-6.014, 7.084, 10.013], [-2.019, 7.086, 10.025], [2.007, 7.091, 10.045], [0.005, 4.24, 11.964], [-4.045, 4.281, 12.048], [-6.005, 8.493, 12.012], [-2.049, 2.881, 12.033], [-3.999, 9.918, 12.086], [-1.986, 8.475, 12.052], [0.118, 5.697, 13.9], [3.969, 5.812, 13.983], [1.995, 7.229, 14.125], [-1.88, 7.09, 14.117], [-6.111, 7.279, 14.13], [-4.057, 5.43, 14.611], [1.137, 3.763, 15.87], [-1.504, 8.639, 16.435], [-3.943, 10.682, 16.71], [-2.44, 2.255, 16.929], [-4.628, 7.58, 17.618], [-1.159, 5.373, 17.682], [0.272, 2.105, 18.749], [-3.932, 4.928, 19.504], [1.942, 5.15, 19.193], [-1.929, 7.95, 19.687], [-3.022, 10.867, 21.166], [1.265, 7.817, 21.149], [-5.005, 7.981, 21.011], [-0.956, 5.069, 21.136], [-2.035, 7.934, 23.006], [2.148, 5.032, 23.061], [-4.012, 5.136, 22.882], [0.158, 2.349, 23.041], [-0.846, 5.163, 24.786], [-4.852, 7.689, 25.082], [1.106, 7.95, 24.648], [-3.05, 10.91, 24.717]]}, "structure_relaxed_in_r2scan": {"lattice_angstrom": [[4.01, 5.671, 0.0], [-8.019, 5.671, 0.0], [1.328, -2.477, 44.934]], "species": ["Pb", "Pb", "Pb", "Pb", "Pb", "Pb", "Pb", "Pb", "As", "As", "As", "Ga", "Ga", "Ga", "As", "Ga", "Ga", "As", "As", "As", "As", "As", "Ga", "Ga", "Ga", "Ga", "Ga", "Ga", "As", "As", "As", "Ga", "As", "Ga", "As", "Ga", "As", "Ga", "As", "Ga", "As", "Ga", "As", "Ga", "As", "Ga", "As", "Ga", "As", "Ga", "As", "Ga", "As", "Ga", "As", "Ga", "As", "Ga", "As", "Ga", "As", "Ga", "As", "Ga", "As", "Ga", "As", "Ga", "As", "Ga", "As", "Ga", "As", "As", "As", "As", "Ga", "Ga", "Ga", "Ga", "Ga", "Ga", "As", "As", "As", "As", "As", "Ga", "Ga", "As", "Ga", "Ga", "Ga", "As", "As", "As", "Pb", "Pb", "Pb", "Pb", "Pb", "Pb", "Pb", "Pb", "Pb", "Pb", "Pb", "Pb", "Pb", "Pb", "Pb", "Pb", "Pb", "Pb", "Pb", "Pb", "Pb", "Pb", "Pb"], "cartesian_positions_angstrom": [[-1.376, 5.011, -18.185], [-2.92, 10.863, -18.091], [0.6, 7.666, -18.207], [-4.748, 7.641, -18.104], [-4.198, 4.559, -16.507], [0.209, 2.346, -16.235], [-3.794, 9.167, -15.563], [0.004, 5.518, -14.735], [2.178, 7.233, -14.259], [-2.129, 7.34, -14.191], [-6.069, 7.172, -14.032], [-4.025, 5.789, -13.977], [-4.024, 11.377, -13.721], [-1.944, 2.844, -12.111], [-3.996, 4.24, -12.06], [-2.001, 8.487, -12.028], [-6.096, 8.539, -11.978], [-0.014, 4.35, -12.1], [-4.03, 9.871, -11.842], [2.001, 7.116, -10.059], [-2.001, 7.084, -10.022], [-6.019, 7.079, -10.008], [-4.003, 5.658, -10.043], [0.005, 5.681, -10.044], [-4.027, 11.37, -9.929], [-2.006, 2.84, -8.032], [-2.002, 8.503, -8.02], [-6.022, 8.502, -8.012], [-4.012, 4.258, -8.023], [0.003, 4.261, -8.033], [-4.014, 9.912, -7.98], [-4.01, 5.671, -6.015], [-2.005, 7.088, -6.015], [0.0, 0.0, -6.015], [-6.015, 7.088, -6.015], [0.0, 5.671, -6.015], [-2.005, 1.418, -6.015], [-2.005, 8.506, -4.01], [-4.01, 4.253, -4.01], [2.005, 2.835, -4.01], [-4.01, 9.924, -4.01], [-2.005, 2.835, -4.01], [0.0, 4.253, -4.01], [-4.01, 5.671, -2.005], [-2.005, 7.088, -2.005], [0.0, 0.0, -2.005], [-6.015, 7.088, -2.005], [0.0, 5.671, -2.005], [-2.005, 1.418, -2.005], [-2.005, 8.506, 0.0], [-4.01, 4.253, 0.0], [2.005, 2.835, 0.0], [-4.01, 9.924, 0.0], [-2.005, 2.835, 0.0], [0.0, 4.253, 0.0], [-4.01, 5.671, 2.005], [-2.005, 7.088, 2.005], [0.0, 0.0, 2.005], [-6.015, 7.088, 2.005], [0.0, 5.671, 2.005], [-2.005, 1.418, 2.005], [-2.005, 8.506, 4.01], [-4.01, 4.253, 4.01], [2.005, 2.835, 4.01], [-4.01, 9.924, 4.01], [-2.005, 2.835, 4.01], [0.0, 4.253, 4.01], [-4.01, 5.671, 6.015], [-2.005, 7.088, 6.015], [0.0, 0.0, 6.015], [-6.015, 7.088, 6.015], [0.0, 5.671, 6.015], [-2.005, 1.418, 6.015], [0.003, 4.252, 8.005], [-4.004, 4.246, 8.015], [-4.008, 9.928, 8.022], [-6.011, 8.507, 8.011], [-2.0, 2.826, 8.024], [-2.006, 8.507, 8.015], [0.003, 5.692, 9.983], [-4.011, 5.665, 10.014], [-3.997, 11.33, 10.04], [-6.006, 7.083, 10.003], [-2.012, 7.086, 10.013], [2.02, 7.088, 10.04], [0.012, 4.239, 11.948], [-4.032, 4.288, 12.032], [-6.002, 8.489, 11.998], [-2.04, 2.888, 12.015], [-3.992, 9.911, 12.056], [-1.972, 8.486, 12.027], [0.096, 5.688, 13.902], [3.992, 5.809, 13.95], [1.997, 7.208, 14.084], [-1.903, 7.082, 14.07], [-6.088, 7.26, 14.103], [-4.047, 5.392, 14.623], [1.179, 3.755, 15.815], [-1.555, 8.508, 16.452], [-3.908, 10.648, 16.653], [-2.458, 2.332, 16.816], [-4.523, 7.584, 17.74], [-1.258, 5.314, 17.57], [0.346, 2.149, 18.54], [-4.005, 4.847, 19.504], [1.912, 5.351, 18.993], [-1.966, 7.859, 19.856], [-2.969, 10.866, 21.196], [1.115, 7.775, 21.207], [-5.136, 8.101, 21.044], [-0.876, 4.764, 20.856], [-2.053, 8.1, 23.125], [2.223, 5.123, 23.236], [-3.988, 5.227, 22.904], [0.187, 2.304, 23.211], [-0.927, 5.138, 24.778], [-4.925, 7.862, 25.205], [1.036, 7.941, 24.767], [-2.929, 10.853, 24.975]]}}], "notes_on_the_results": {"notes": ["the search could add or remove atoms at the chemical potentials given, as if from a reservoir, and the interface energy includes what that gained; had the two crystals been their only source, with pure elements left over, the same cells would give 0.78 J/m², or less if those elements reacted in turn", "the calculated gap is 0.2 to 0.4 eV narrower than the measured one"]}, "run_times": ["structure search with the learned potential PET-MAD (119 atoms): 442 s on 16 vCPUs (AMD EPYC).", "r²SCAN relaxation in our DFT code (119 atoms): 216 s on 16 vCPUs (Intel Xeon).", "r²SCAN single point in our DFT code (119 atoms): 2,011 s on 16 vCPUs (AMD EPYC)."]}